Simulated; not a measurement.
{"formula": "Y2MgIn9", "space_group": "P4/mmm", "property": "relaxed structure and formation energy", "method": {"name": "r²SCAN", "program": "dft", "known_error": "On alloys and other crystals with few anions or none in our tests, it missed measured formation enthalpies by 0.05 eV per atom and volumes by 1.5% on average. Its competing phases and elements may have used any of our builds. Put on one zero, their energies agreed within 0.13 meV per atom in nine of ten, but about one magnetic run in fifty ended in another state."}, "notes": ["A learned potential took the relaxation's first steps, and DFT finished it. No distortion of lower symmetry was looked for, except any that an order of spins or orbitals brings, so the crystal may be unstable against one.", "The hull is built from a list of measured and predicted phases of these elements, in the same method. Most of those were relaxed by a learned potential and then loosely by DFT, which in a few left the potential's cell as it was.", "In our tests the cohesive energies of 22 transition metals missed by 0.4 eV per atom on average, and a compound carries its elements' errors in proportion.", "The states at the Fermi level are averaged over about 0.1 eV.", "A label such as In1 counts that element's sites, in the structure's order.", "The formation energy is relative to hcp Y (ferromagnetic in r²SCAN, unlike the real metal; the moments lower that metal by about 40 meV per Y atom), hcp Mg and tetragonal In.", "Our list of phases has no other structure of this formula, so none was compared."], "values": {"formation_energy_eV_per_atom": -0.354, "energy_above_hull_meV_per_atom": 26, "cohesive_energy_eV_per_atom": 2.98, "band_gap_eV": 0.0, "states_at_fermi_level_per_eV_per_atom": 0.43, "unenhanced_sommerfeld_coefficient_mJ_per_K2_per_mol_of_atoms": 1.01, "density_g_per_cm3": 6.99, "volume_Å3_per_atom": 24.45, "magnetic_order": "none", "dimensions_of_bonding": 3, "is_polar": false, "nearest_neighbours_Å": {"In–In": 3.21, "Mg–In": 3.21, "Y–In": 3.25}, "neighbours": {"Y": "12 In (4 at 3.25, 4 at 3.26 and 4 at 3.32 Å) [cuboctahedron]", "Mg": "12 In (8 at 3.21 and 4 at 3.26 Å) [cuboctahedron]", "In1": "8 In at 3.21 Å and 4 Mg at 3.26 Å [cuboctahedron]", "In2": "8 In (4 at 3.25 and 4 at 3.26 Å) and 4 Y at 3.25 Å [cuboctahedron]", "In3": "8 In (4 at 3.25 and 4 at 3.32 Å) and 4 Y at 3.26 Å [cuboctahedron]", "In4": "2 Mg at 3.21 Å, 8 In (2 at 3.21, 4 at 3.26 and 2 at 3.32 Å) and 2 Y at 3.32 Å [cuboctahedron]"}, "lowest_mixture_of_other_formulas": [{"formula": "YIn3", "space_group": "Pm-3m", "share_of_atoms": 0.667, "formation_energy_eV_per_atom": -0.528, "structure_is_from": "the Materials Project"}, {"formula": "Mg2In5", "space_group": "P4/mbm", "share_of_atoms": 0.292, "formation_energy_eV_per_atom": -0.096, "structure_is_by_analogy": true}, {"formula": "In", "share_of_atoms": 0.042}], "energy_above_that_mixture_meV_per_atom": 26}, "structure": {"cell": {"a": 4.603, "c": 13.843}, "sites": [["Y", "2g", 0, 0, 0.3338], ["Mg", "1a", 0, 0, 0], ["In", "1c", 0.5, 0.5, 0], ["In", "2e", 0, 0.5, 0.5], ["In", "2h", 0.5, 0.5, 0.3343], ["In", "4i", 0, 0.5, 0.1612]], "relaxed_in": "r²SCAN", "before_relaxation": {"source": "a calculated one from the Alexandria database", "space_group": "P4/mmm", "cell": {"a": 4.651, "c": 13.872}, "sites": [["Y", "2g", 0, 0, 0.3344], ["Mg", "1a", 0, 0, 0], ["In", "1c", 0.5, 0.5, 0], ["In", "2e", 0, 0.5, 0.5], ["In", "2h", 0.5, 0.5, 0.3328], ["In", "4i", 0, 0.5, 0.1611]]}}, "notes_on_the_results": {"notes": ["The relaxed crystal is itself among the listed phases, one from Alexandria.", "No lower state came from starting with parallel or opposed spins."]}, "run_times": {"relaxation_and_ground_state": ["The learned potential PET-MAD, first guess at the structure, which DFT may not use (12 atoms): 11 s on 4 vCPUs (AMD EPYC).", "r²SCAN single point, 6 runs (12 atoms): from 9 s (128 k-points, light settings) to 22 s (128 k-points, spin-polarised, light settings) on 4 vCPUs (AMD EPYC), summing to 87 s.", "r²SCAN single point, 4 runs (24 atoms, 64 k-points, spin-polarised, light settings): 9 to 18 s each on 16 vCPUs (AMD EPYC), summing to 52 s.", "r²SCAN relaxation (12 atoms, 128 k-points, 4 steps): 9 s on 16 vCPUs (AMD EPYC).", "r²SCAN single point with band energies (12 atoms, 144 k-points, bands at 102 k-points): 11 s on 16 vCPUs (AMD EPYC).", "Together these used 26 vCPU-minutes."]}}